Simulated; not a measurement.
{"formula": "CoCrO4", "space_group": "Cmcm", "property": "lattice thermal conductivity", "of": {"temperature_K": 300}, "method": {"name": "the phonons' Boltzmann equation with three-phonon, four-phonon and isotope scattering but none by spins, and wave-like tunnelling between branches, on forces from r²SCAN+U", "program": "The DFT code, phono3py 4.13 and FourPhonon 1.3, with our own scripts for the force constants", "known_error": "In our test of r²SCAN near 300 K on 44 crystals that are bonded in three dimensions, it lay typically 13% above single crystals' measured values and 50% above polycrystals', and one in ten was off by a factor of 2. None of those was a metal or a magnet, or held hydrogen."}, "notes": ["Those differ slightly, which adds to the error of any difference between the runs, and can by itself fail a check.", "The conductivity is a mean over directions, for the perfect lattice as it is at 0 K, whether or not that survives to this temperature.", "The force constants were fitted to the forces in 58 randomly displaced supercells, with Born charges found by perturbation theory with PBEsol+U, on the crystal as relaxed in that, with a U of 3.32 eV on Co and 2.8 eV on Cr.", "The strongest bonds set the cubic forces' share, which says little of a loosely held atom.", "The carriers' medians are weighted by the heat that each mode carries, and that of the free path needn't be the product of the other two. These medians follow whichever modes still carry the heat, so more scattering can raise them.", "Branches are counted from the lowest at each wavevector.", "The phonons' mesh has 630 wavevectors, and a listed mode's share of the heat is that of all its equivalent wavevectors together. The modes nearest Γ also stand for the longer waves that the mesh misses, so their shares, and those of the lowest frequencies, depend on the mesh.", "Tunnelling between branches is in the conductivity, and is left out of the shares of the heat and of the medians.", "The grains' walls are taken to scatter every phonon. The values by axis within one grain have the bulk crystal's tunnelling.", "An element's sites are numbered in the order in which the structure lists them.", "The heat capacity and the diffusivity too are the vibrations' alone.", "Wavevectors q are in the reciprocal axes of the conventional cell.", "The remaining notes are on the crystal's structure and ground state.", "In our tests on oxides, the gap in r²SCAN with a U missed measured ones by 0.5 eV on average, and was about as often too wide as too narrow.", "r²SCAN+U can choose the wrong magnetic order, or give one to a crystal that really has none."], "structure": {"cell": {"a": 5.504, "b": 8.242, "c": 6.291}, "sites": [["Co", "4a", 0, 0, 0], ["Cr", "4c", 0, 0.359, 0.25], ["O", "8f", 0, 0.2455, 0.0418], ["O", "8g", 0.2527, 0.4753, 0.25]], "relaxed_in": "r²SCAN+U (U = 2.3 eV on Co and 1 eV on Cr)", "starting_structure": "a measured one from the Crystallography Open Database"}, "values": {"conductivity_W_per_m_K": 8.5, "conductivity_by_axis_W_per_m_K": {"a": 11, "b": 7.5, "c": 7.4}, "isotopically_pure_conductivity_W_per_m_K": 8.6, "conductivity_in_100_nm_grains_W_per_m_K": 5.8, "conductivity_by_axis_within_one_100_nm_grain_W_per_m_K": {"a": 7.3, "b": 4.8, "c": 5.4}, "frequency_below_which_heat_is_carried_in_100_nm_grains_cm-1": {"50%": 97, "90%": 211}, "percent_of_heat_by_the_lowest_three_branches_in_100_nm_grains": 70, "lattice_thermal_diffusivity_mm2_per_s": 3.4, "isochoric_heat_capacity_MJ_per_m3_K": 2.54, "heat_carriers": {"median_free_path_nm": 29, "median_speed_km_per_s": 3.1, "median_lifetime_ps": 8.9, "percent_of_heat_capacity_that_carries_half_the_heat": 1.5}, "frequency_below_which_heat_is_carried_cm-1": {"50%": 78, "90%": 183}, "percent_of_heat_by_frequency_cm-1": {"0 to 25": 3, "25 to 50": 25, "50 to 75": 19, "75 to 100": 18, "100 to 125": 15, "125 to 150": 6, "150 to 175": 3, "175 to 200": 3, "200 to 225": 2, "225 to 250": 1, "over 250": 5}, "percent_of_heat_by_branch": {"1": 29, "2": 23, "3": 27, "4": 3, "5": 4, "6": 2, "7 to 36": 12}, "modes_that_carry_the_most_heat": [{"branch": 3, "at": "q = (1/9, 0, 0)", "equivalent_wavevectors": 2, "frequency_cm-1": 49, "speed_km_per_s": 7.2, "lifetime_ps": 37, "percent_of_heat": 3.3}, {"branch": 3, "at": "q = (0, 1/5, 0)", "equivalent_wavevectors": 2, "frequency_cm-1": 44, "speed_km_per_s": 5.3, "lifetime_ps": 47, "percent_of_heat": 3.0}, {"branch": 3, "at": "q = (1/9, 1/5, 0)", "equivalent_wavevectors": 4, "frequency_cm-1": 64, "speed_km_per_s": 6.2, "lifetime_ps": 21, "percent_of_heat": 3.0}, {"branch": 1, "at": "q = (1/9, 0, 1/7)", "equivalent_wavevectors": 4, "frequency_cm-1": 32, "speed_km_per_s": 3.1, "lifetime_ps": 71, "percent_of_heat": 2.4}, {"branch": 1, "at": "q = (1/9, 0, 0)", "equivalent_wavevectors": 2, "frequency_cm-1": 22, "speed_km_per_s": 3.2, "lifetime_ps": 120, "percent_of_heat": 2.2}, {"branch": 1, "at": "q = (0, 1/5, 0)", "equivalent_wavevectors": 2, "frequency_cm-1": 26, "speed_km_per_s": 3.2, "lifetime_ps": 82, "percent_of_heat": 1.9}, {"branch": 3, "at": "q = (1/9, 1/5, 1/7)", "equivalent_wavevectors": 8, "frequency_cm-1": 75, "speed_km_per_s": 5.7, "lifetime_ps": 8.8, "percent_of_heat": 1.8}, {"branch": 3, "at": "q = (0, 0, 1/7)", "equivalent_wavevectors": 2, "frequency_cm-1": 38, "speed_km_per_s": 4.9, "lifetime_ps": 36, "percent_of_heat": 1.8}], "heat_capacity_weighted_anharmonic_linewidth_percent_of_frequency": 1.8, "cubic_forces_at_classical_thermal_displacements_percent_of_harmonic": 14, "four_phonon_percent_of_heat_carrying_phonons_scattering": 6, "tunnelling_percent_of_conductivity": 3}, "ground_state": {"method": "r²SCAN+U", "program": "dft", "energy_above_hull_meV_per_atom": 0, "magnetic_order": "antiferromagnetic"}, "notes_on_the_results": {"notes": ["The forces are those of the antiferromagnetic state that was calculated, at 0 K. Its spins or orbitals then have less symmetry than the crystal, so the fit averages the force constants over their domains, and misses the harmonic forces by 0.6%. Heat that the spins carry is left out, and so is their scattering of phonons. That scattering would lower the lattice's part, above all where the spins are disordered. In our test at 300 K, MnF₂, MnO and MnTe, and NiO and Fe₂O₃ with a U, came out at 0.7 to 1.4 times their measured conductivities, but Cr₂O₃ at 3.4 times.", "The conductivity would be 7% higher without four-phonon scattering, and unchanged in the relaxation-time approximation.", "Our own correction for the longest sound waves, which phono3py's mesh samples poorly, gives 12% of the conductivity.", "Tunnelling isn't calculated again for the mean values without four-phonon scattering, with one isotope of each element and in grains, but is held at 0.28 W/(m K).", "By the fitted force constants, the lowest optical mode at Γ is 137 cm⁻¹, moving the atoms mostly along c, with 60% of its kinetic energy on O (58% on O1) and 40% on Cr; and the lowest mode of the waves that double the cell, at q = (1/2, 1/2, 0), is 89 cm⁻¹, moving the atoms mostly along b, with 40% of its kinetic energy on Co, 34% on O (20% on O1 and 15% on O2) and 26% on Cr.", "A separate calculation of its harmonic spectrum, by frozen waves, found no imaginary mode at its own wavevectors."]}, "run_times": {"this_property": ["Drawing of randomly displaced supercells: 2 s on 4 vCPUs (AMD EPYC).", "r²SCAN+U single point, 55 runs (spin-polarised): from 66 s (72 atoms, 2×2×2 k-mesh) to 18 min (120 atoms, 2×2×2 k-mesh) on 16 vCPUs, summing to 6.1 h.", "r²SCAN+U single point, with its SCF unconverged, 7 runs (spin-polarised): from 9.3 min (72 atoms, 2×2×2 k-mesh) to 40 min (120 atoms, 8 k-points) on 16 vCPUs (AMD EPYC), summing to 2.5 h.", "r²SCAN+U single point, 7 runs (spin-polarised): from 20 min (72 atoms, 2×2×2 k-mesh) to 77 min (120 atoms, 8 k-points) on 32 vCPUs, summing to 5.4 h.", "PBEsol+U single point, 4 runs (24 atoms, spin-polarised): from 8 s (24 k-points, light settings) to 22 s (36 k-points) on 4 vCPUs (AMD EPYC), summing to 60 s.", "PBEsol+U single point (24 atoms, 140 k-points, spin-polarised): 44 s on 16 vCPUs (Intel Xeon).", "PBEsol+U search for the lowest filling of the orbitals, 2 runs (24 atoms, 12 k-points, spin-polarised, light settings): 8 s to 2.0 min each on 4 vCPUs (AMD EPYC).", "PBEsol+U relaxation (24 atoms, 36 k-points, spin-polarised, 6 steps): 13 s on 16 vCPUs (AMD EPYC).", "PBEsol+U single point with band energies, 4 runs (24 atoms, 140 k-points, spin-polarised): from 17 s (bands at 20 k-points) to 23 s (bands at 103 k-points) on 16 vCPUs (AMD EPYC), summing to 79 s.", "PBEsol+U DFPT permittivity and Born charges with their ground state (24 atoms, 60 k-points, 240-point k-mesh for the field's response in a reduced basis, spin-polarised): 7.1 min on 16 vCPUs (AMD EPYC).", "phono3py and FourPhonon, phonon Boltzmann transport with three-phonon scattering and randomly sampled four-phonon processes, after a fit of force constants to given forces (12 atoms, 630 three-phonon q-points): 2.8 min on 16 vCPUs (AMD EPYC).", "Together these used 312 vCPU-hours."]}}